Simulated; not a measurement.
{"formula": "Ag(O2)F", "space_group": "Cmcm", "property": "effective masses", "method": {"name": "r²SCAN+rVV10 without spin–orbit coupling or phonons, as the bare bands' conductivity masses, averaged over each edge's carriers at 300 K", "program": "The DFT code and BoltzTraP2 26.3.1"}, "notes": ["A carrier's mass is the harmonic mean over directions.", "The distance to the next band is the least at one k-point, among the states within 0.1 eV of the edge.", "The masses are averaged over magnetic domains.", "The moments are held in their order, which a real crystal may have lost at 300 K. Another order, even of nearly the same energy, can halve or double a heavy mass.", "The remaining notes are on the crystal's structure and ground state.", "Where the moments lie on non-metals, the gap in r²SCAN+rVV10 can be far narrower than a hybrid functional's.", "r²SCAN+rVV10 can choose the wrong magnetic order, or give one to a crystal that really has none."], "caution": "Some of these results are doubtful; see the notes after them.", "structure": {"cell": {"a": 4.219, "b": 11.261, "c": 4.365}, "sites": [["Ag", "4c", 0, 0.166, 0.25], ["O", "8g", 0.1441, 0.4435, 0.25], ["F", "4c", 0, 0.7129, 0.25]], "relaxed_in": "r²SCAN+rVV10", "starting_structure": "a calculated one from the Materials Project"}, "values": {"electron_mass_mₑ": 6.0, "electron_masses_by_direction_mₑ": {"along a": 3.9, "along c": 5.0, "along b": 24}, "electron_density_of_states_mass_mₑ": 7.4, "effective_density_of_conduction_states_at_300_K_per_cm3": 5.1e+20, "distance_to_the_next_conduction_band_of_its_spin_eV": 0.02, "hole_mass_mₑ": 4.7, "hole_masses_by_direction_mₑ": {"along c": 2.7, "along a": 4.5, "along b": 25}, "hole_density_of_states_mass_mₑ": 15, "effective_density_of_valence_states_at_300_K_per_cm3": 1.5e+21, "distance_to_the_next_valence_band_of_its_spin_eV": 0.0}, "ground_state": {"method": "r²SCAN+rVV10", "program": "dft", "energy_above_hull_meV_per_atom": 70, "magnetic_order": "antiferromagnetic"}, "notes_on_the_results": {"notes": ["The gap of these bands, 0.99 eV, is well under HSE06's, 2.31, so their edges may be other states than the real ones, or have other shapes.", "The magnetic cell is twice as large as the crystal's primitive cell. That folds the bands, so the next band can be the same one, brought from another wavevector.", "The remaining notes are on the crystal's structure and ground state.", "The crystal's relaxation moved far from the starting structure.", "The crystal's relaxation began in space group C2/m with 8 atoms in the primitive cell, and ended within 0.03 Å of the higher symmetry of space group Cmcm."], "on_the_method": {"known_error": "We have no test on magnets or on bands as narrow as its electrons' and holes', whose masses depend strongly on the functional, and whose real carriers often hop as small polarons."}}, "run_times": {"this_property": ["r²SCAN+rVV10 single point with band energies, 6 runs (16 atoms, 192 k-points, spin-polarised): from 14 s (bands at 2 k-points) to 40 s (bands at 320 k-points) on 16 vCPUs (AMD EPYC), summing to 2.7 min.", "BoltzTraP2, band interpolation and Boltzmann transport (16 atoms, 16 bands, 652 irreducible k-points): 17 s on 4 vCPUs (AMD EPYC).", "Together these used 45 vCPU-minutes."]}}